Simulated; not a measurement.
{"formula": "BaMn2Ru4O11", "space_group": "C2/c", "property": "magnetic ground state among collinear orders", "method": {"name": "r²SCAN+U (U = 1.7 eV on Mn)", "program": "dft", "known_error": "On oxides and halides with a U in our tests, it told rightly whether a magnet has a net moment or is an antiferromagnet in 158 of 184, missed measured ordered moments by 0.3 μB on average, and gave an order to 10 of 11 that really have none. Its competing phases and elements may have used any of our builds. Put on one zero, their energies agreed within 0.13 meV per atom in nine of ten, but about one magnetic run in fifty ended in another state."}, "notes": ["The moments are spins alone, and a site's is that within a sphere whose radius is about 0.4 of its atom's shortest bond. That holds only a third to three quarters of a 4d or 5d ion's spin.", "A label such as Mn1 counts that element's sites, in the structure's order.", "The polarisation is averaged over about 0.1 eV."], "caution": "Some of these results are doubtful; see the notes after them.", "values": {"magnetic_order": "ferrimagnetic", "kind_of_order_is_decided_in_this_method": false, "net_moment_μB_per_formula_unit": 2.0, "magnetisation_T": 0.11, "site_moments_μB": {"Mn1": 3.57, "Mn2": 3.78, "Ru1": -0.92, "Ru2": -0.94, "Ru3": -1.02, "O1": -0.06, "O2": -0.15, "O3": -0.11, "O4": -0.05, "O5": -0.16, "O6": -0.15}, "spin_polarisation_at_fermi_level_percent": 100, "whole_band_gap_of_the_insulating_spin_eV": 2.03, "list_of_orders": [{"order": "the ground state's order (spins opposed in all of the Mn1–Ru1 pairs at 2.95 Å, none of the Ru1–Ru2 pairs at 2.95 Å, none of the Mn1–Mn2 pairs at 3.79 Å and all of the Mn1–Ru2 pairs at 6.81 Å)", "energy_meV_per_magnetic_atom": -18.1}, {"order": "spins opposed in half of the Mn1–Ru1 pairs at 2.95 Å, half of the Ru1–Ru2 pairs at 2.95 Å, none of the Mn1–Mn2 pairs at 3.79 Å and none of the Mn1–Ru2 pairs at 6.81 Å", "energy_meV_per_magnetic_atom": -2.9}, {"order": "parallel spins on Mn1, Mn2, Ru1 and Ru2 with Ru3 opposed", "energy_meV_per_magnetic_atom": 0}]}, "structure": {"cell": {"a": 5.977, "b": 10.226, "c": 13.542, "beta": 89.6}, "sites": [["Ba", "4e", 0, 0.8341, 0.25], ["Mn", "4c", 0.25, 0.25, 0], ["Mn", "4e", 0, 0.1671, 0.25], ["Ru", "4a", 0, 0, 0], ["Ru", "4d", 0.25, 0.25, 0.5], ["Ru", "8f", 0.0027, 0.4981, 0.6488], ["O", "4e", 0, 0.3569, 0.25], ["O", "8f", 0.0006, 0.3288, 0.5813], ["O", "8f", -0.0024, 0.1688, 0.4192], ["O", "8f", 0.2159, 0.4252, 0.7511], ["O", "8f", 0.2444, 0.0835, 0.9189], ["O", "8f", 0.2542, 0.4158, 0.4198]], "relaxed_in": "r²SCAN+U (U = 1.7 eV on Mn)", "starting_structure": "a calculated one from the Materials Project"}, "ground_state": {"method": "r²SCAN+U", "program": "dft", "energy_above_hull_meV_per_atom": 4}, "notes_on_the_results": {"notes": ["By their coarse meshes of k-points, the list's energies can be several meV off.", "Spins are parallel out to 2.74 Å, and opposed in all of the Mn1–Ru1 pairs at 2.96 Å and in none of the Ru1–Ru2 pairs at 2.96 Å.", "This is the lowest state found from 71 collinear starts. The list's distances and energies, per Mn or Ru atom, are from rougher runs with fewer k-points, on the structure relaxed from parallel spins. With the two compared states relaxed and with the full k-points, this state lies 25 meV per Mn or Ru atom below the state whose large Mn and Ru spins are parallel. The list leaves out further states, from +3.8 up.", "The electrons with a U may settle in several states, and this is the lowest that a search found in this cell.", "It is a half-metal, with its gap in the minority spin.", "The crystal comes out as a metal with its U, which suits insulators: a U favours moments, and an order of charges or orbitals that would open a gap can be missed.", "The ground state leaves out spin–orbit coupling, which is strong on Ru, and can change or remove the moments, and with them the order and any gap."]}}